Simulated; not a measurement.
{"series": "A vacancy of O (4-fold in the interior), in a stack of orthorhombic Hf₀.₅Zr₀.₅O₂ between W(001) electrodes with 6.0 more O per nm², by its depth", "what_changes": "its depth", "about": "These values are gathered from the members' own records, and the series may have further members that aren't given here. A pair of members is compared in the methods that have both. The methods disagree on it if two put it in opposite orders, each by more than any stated margin, and it's otherwise too close to tell if one is within that margin. Signs are counted likewise. A percentage is null where the mean size is within the margin. Agreement between methods doesn't show that they're right.", "quantities": [{"quantity": "the formation energy at the electrode's Fermi level, with atoms from their elements, in eV", "methods_and_checks": ["Plane-wave PAW DFT, with waves that fade out about a cutoff of 510 eV and end at 561, a shifted 2×2×1 k-mesh and 0.2 eV of Gaussian smearing, extrapolated to none. The meta-GGA r²SCAN relaxed all the atoms, and so did the screened hybrid HSE06 for a defect that was put over 3.5 Å into the oxide. The other values, with the meta-GGA LAK's and the GGA PBEsol's, are single points on r²SCAN's structures. Each functional's last run had a search for lower electronic states, and a free spin unless a note says otherwise. A hybrid gives the oxide the widest gap of these, and is the least suited to the metal. Against 10 measured barriers for electrons, in stacks with stoichiometric interfaces, HSE06 was 1.34 eV off on average (42% of their size), mostly too low. That failed our check, as it did no better between like cases than predicting no change. Against 8 measured barriers for electrons, in stacks with oxidised interfaces, HSE06 was 0.80 eV off on average (25% of their size), mostly too low. That failed our check, as it did no better between like cases than predicting no change. A defect's shift of the barrier had the measured sign in 9 of 9 cases in HSE06, as a median over sites, though 7 of those medians were under 0.1 eV. No formation energy or size of a shift was checked. The cell is neutral, so any charge on the defect comes from the electrodes, whose Fermi level sets it. Every value is for this cell's 7.5 × 10¹³ defects per cm², with no correction to a lone defect. Inside the oxide that density favours smaller charges, lowers a positive defect's levels and raises a negative one's. No value has vibrations or temperature. "], "members": [{"member": "2.1 Å from the electrode's outer plane at interface 1, where O83 had two Zr and one W", "HSE06": 4.41, "LAK": 4.74, "r²SCAN": 4.72, "PBEsol": 4.5}, {"member": "1.4 Å from the electrode's outer plane at interface 2, where O250 had two W and one Hf", "note": "In every relaxation with r²SCAN the vacancy hopped or its surroundings rebonded, so those values are of what it became. The place, bonds and peaks given are the first site's, and it may now lie several Å from there. In r²SCAN O273 has left its site, 1.5 Å from the electrode's outer plane at interface 2, for a place 2.6 Å away and 1.4 Å from the electrode's outer plane at interface 2. So the values are of the defect together with that rearrangement.", "HSE06": 3.64, "LAK": 3.95, "r²SCAN": 3.91, "PBEsol": 3.69}], "agreement": {"margin": 0.05, "all methods": {"on_each_member's_sign": {"agree": 2, "disagree": 0}, "on_each_pair's_order": {"agree": 1, "disagree": 0}}, "LAK against HSE06": {"on_each_member's_sign": {"agree": 2, "disagree": 0}, "on_each_pair's_order": {"agree": 1, "disagree": 0}, "mean_difference": 0.32, "mean_absolute_difference_as_percent_of_the_mean_size": 8.0, "mean_absolute_difference_in_changes_between_members_as_percent_of_their_mean_size": 2.6}, "r²SCAN against HSE06": {"on_each_member's_sign": {"agree": 2, "disagree": 0}, "on_each_pair's_order": {"agree": 1, "disagree": 0}, "mean_difference": 0.29, "mean_absolute_difference_as_percent_of_the_mean_size": 7.2, "mean_absolute_difference_in_changes_between_members_as_percent_of_their_mean_size": 5.2}, "PBEsol against HSE06": {"on_each_member's_sign": {"agree": 2, "disagree": 0}, "on_each_pair's_order": {"agree": 1, "disagree": 0}, "mean_difference": 0.07, "mean_absolute_difference_as_percent_of_the_mean_size": 1.7, "mean_absolute_difference_in_changes_between_members_as_percent_of_their_mean_size": 5.2}}}]}